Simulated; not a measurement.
{"property": "capture of carriers at a defect's level", "host": "α-Al₂O₃", "formula": "Al2O3", "space_group": "R-3c", "defect": "N on a site of O", "symbol": "N_O", "level": "(+4/+3)", "series": ["Capture at the levels of N_O in α-Al₂O₃", "Capture at the (+4/+3) level of N_O in α-Al₂O₃, alone and with a neighbouring defect", "Capture at the (+4/+3) level of defects on a site of O in α-Al₂O₃", "Capture at the (+4/+3) level of N on an anion's site, in several hosts"], "method": "Every value is calculated by DFT, and not measured, in our plane-wave PAW DFT code. Each is under its method's name: the screened hybrid HSE06; DD-r²SCAN, which is r²SCAN with a share of 1/ε∞ = 0.322 of unscreened exact exchange; the middle-range hybrid HISS; or plain r²SCAN, whose gap is too narrow. The cell has 190 sites, on r²SCAN's lattice, with one mean-value k-point and smooth cutoffs centred on 510 eV (HSE06 and HISS) and 540 eV (DD-r²SCAN and r²SCAN). Each charge's start came from a search of many sites, shapes and spins in r²SCAN and HSE06, on an earlier build. HSE06 relaxed those starts. To find two states that a downhill path joins, one charge's structure is then given the other charge and relaxed. Each method relaxed both states at those spins, and followed each along the line through the minima, with closed shells kept unpolarised. Lower electronic states were searched for at both minima's structures, and not at the other points. The points take a looser SCF tolerance than the default, which moved a test's energy by under 0.2 meV. Where the carrier leaves its orbital on the defect, the difference of the two curves is extended as a straight line. Levels have Kumagai and Oba's correction (Phys. Rev. B 89, 195205), and count from that method's own band edges. The ions beyond the cell are added, as a second vibration that a point charge displaces, to the relaxation energies, Huang–Rhys factors, light, barriers and cross-sections. Cross-sections follow Alkauskas, Yan and Van de Walle (Phys. Rev. B 90, 075202), on each method's anharmonic curves. All take HSE06's electron–phonon coupling with the bands within 26 meV of the edge, uncorrected for the cell's charge, and a point charge's Sommerfeld factor at HSE06's harmonic mean mass. That analysis is by our own code. There is no spin–orbit coupling, dispersion term, vibrational entropy or narrowing of the gap by vibrations.", "lab_check": {"result": "This kind missed most of the marks that were set before it was compared with measurements. Only its levels passed. The figures are HSE06's, mostly for Si, Ge and GaN, and no gate oxide or silicon nitride was checked.", "levels": "Passed in HSE06 and DD-r²SCAN, and missed in the other two. 55 of 57 were found, and missed by 0.13 eV on average (10% of the gap), and by up to 0.67. DD-r²SCAN's missed by 0.13, HISS's by 0.18 and r²SCAN's by 0.28. Differences within a host missed by 0.14 eV, which is 90% of their mean size, though those over 0.2 eV had the right sign in 93% of pairs. The only three in oxides (Ga₂O₃ and ZnO) were all about 0.4 eV too shallow (34 to 71% of their depth). HSE06's gaps of GaN and AlN are 8% too narrow, and the other hybrids' 5 to 16% too wide. Oxides' gaps may be further off.", "relaxation_energies": "Missed. 20 were too large by 0.17 eV on average (53% of the measured mean), as an offset and not a factor, and the other hybrids' were larger still. In GaN about 0.07 eV of that comes from how the measured ones are defined. Changes within a host were good to 28%, and those over 0.1 eV had the right sign in 96% of pairs. Ten phonon energies were 37% too low, largely as they leave out the ions beyond the cell.", "light": "Missed. All 16 energies were too low, by 0.45 eV on average (17%; DD-r²SCAN's missed by 12% and HISS's by 11%) and by up to 1.3 in ZnO, though changes over 0.2 eV within a host all had the right sign. Ten widths in GaN were within 11% on average, but their order was unreliable.", "cross_sections": "Missed badly. 30 of 44 got a value. The 16 that release under three times their relaxation energy were off by a median factor of 10, and by up to 10⁵. The other 14 were off by a median factor of about 6,000, and by up to 10¹⁰ or more, nearly all too low, as were all 7 at attractive centres.", "barriers": "Missed. The cross-sections' own had a value for only 11, which missed by 0.02 eV on average, or as much as their size. Of the 16 classical barriers on the curves, 8 were under 0.1 eV, and the rest were 0.12 to 2.3 eV. So a high barrier or a small cross-section here doesn't show that the real capture is slow."}, "known_error": "A random sample, of 69 levels of 25 defects, was repeated in HSE06 in a cell about twice as large, at one k-point. In gaps over 2 eV the levels moved by 0.3% of the gap on average, the relaxation energies by 1.5% of their mean and the barriers by 5% of theirs. In narrower gaps those were 1.3%, 7% and 27%, the last mostly in a few cases. Cross-sections typically moved under twofold, but at worst by over 10⁵ (in Ge). By the later, fuller set of those repeats, about one in nine distances between the minima, and one in seven Huang–Rhys factors, moved by 10% or more. Searching 26 crossings in all coordinates changed their barriers by about 20% of their mean, and lowered 5 by over 0.1 eV. In a small cell, VASP's HSE06 repeated 172 sums of the two relaxation energies to 0.3% of their mean in the wider gaps, and to 0.5% in the narrower. In one more it ended in another electronic state, and was 55% higher. A barrier that rests on an extended curve is rough. Searching 61 defects again, with three times the random moves, found a lower state at 7 of their 183 stable charges (4%).", "definitions": "Q is the mass-weighted distance along the straight line from the higher charge's minimum (x = 0) to the lower's (x = 1). A charge's relaxation energy is its energy at the other's structure above its own minimum. Its phonon energy is from the cell's curvature along Q about that minimum, and its Huang–Rhys factor counts the phonons in its relaxation. A barrier on the curves is the least classical energy at which the two states meet, with the carrier at its band's edge. Tunnelling or a crossing off the line can make a real activation energy far lower, and a repulsive centre's field adds to it. Marcus's is (released − λ)²/4λ, for the mean relaxation energy λ, where the two are within twofold. A capture is inverted if it releases more than the final charge's relaxation energy. Light's energies are vertical ones, between the level and that band's edge. They're given where they lie in the gap and both charges keep the carrier on the defect, and don't show that it glows. A width is at half height, for a Gaussian. It takes one vibration along the line for all those in the cell, and so is narrower than they would give wherever soft and stiff ones both take part. A cross-section is for direct capture by many phonons alone, into one final structure, and is the coefficient over √(3kT/m), with the density-of-states mass. It leaves out capture through excited or hydrogen-like states, other vibrations, Auger capture and light, so a real one can be far larger. The carrier is taken to be in its band, though many oxides trap holes by themselves. A host's atom between the sites, with an empty site beside it, has sometimes just swung aside by about 1 Å, with its bonds whole. A small v is a vacancy.", "notes_with_values_in_HSE06_unless_they_name_another_method": ["Some of these results are doubtful; see the notes after them."], "band_gap_eV": {"HSE06": 8.11, "DD-r²SCAN": 10.15, "HISS": 9.45, "r²SCAN": 7.15}, "level_above_valence_band_eV": {"HSE06": 0.21, "DD-r²SCAN": 1.28, "HISS": 0.8, "r²SCAN": -0.6}, "distance_between_the_minima_u½Å": {"HSE06": 1.86, "DD-r²SCAN": 1.95, "HISS": 1.93, "r²SCAN": 1.77}, "longest_move_of_an_atom_Å": {"HSE06": 0.22, "DD-r²SCAN": 0.24, "HISS": 0.23, "r²SCAN": 0.22}, "part_of_each_relaxation_energy_from_ions_beyond_the_cell_eV": 0.39, "states": [{"charge": 4, "net_spin_μB": 1, "structure_in_HSE06": "One N lies between the sites, with 2 O at 1.34 to 1.36 Å and 1 Al at 2.26 Å. A 4-fold site of O is empty, 1.34 Å from the N. Of the host's other atoms, these have drawn apart: O–Al from 1.97 to 2.77 Å.", "relaxation_is_a_rough_one_from_an_extended_curve_in": "HSE06 and r²SCAN", "relaxation_energy_eV": {"HSE06": 1.66, "DD-r²SCAN": 1.9, "HISS": 1.89, "r²SCAN": 1.34}, "phonon_energy_meV": {"HSE06": 59, "DD-r²SCAN": 60, "HISS": 60, "r²SCAN": 55}, "Huang_Rhys_factor": {"HSE06": 25.0, "DD-r²SCAN": 29.0, "HISS": 29.0, "r²SCAN": 21.0}}, {"charge": 3, "net_spin_μB": 0, "structure_in_HSE06": "One N lies between the sites, with 2 O at 1.45 to 1.47 Å and 3 Al at 2.09 to 2.28 Å. A 4-fold site of O is empty, 1.12 Å from the N. Of the host's other atoms, these have drawn apart: O–Al from 1.97 to 2.76 Å.", "relaxation_energy_eV": {"HSE06": 1.86, "DD-r²SCAN": 2.01, "HISS": 2.01, "r²SCAN": 1.71}, "phonon_energy_meV": {"HSE06": 60, "DD-r²SCAN": 61, "HISS": 61, "r²SCAN": 59}, "Huang_Rhys_factor": {"HSE06": 28.0, "DD-r²SCAN": 30.0, "HISS": 30.0, "r²SCAN": 26.0}}], "electron_capture": {"reaction": "N_O(+4) + e⁻ → N_O(+3)", "centre": "attractive", "energy_released_eV": {"HSE06": 7.9, "DD-r²SCAN": 8.87, "HISS": 8.64, "r²SCAN": 7.75}, "barrier_on_the_curves_eV": {"HSE06": "over 2.5", "DD-r²SCAN": "over 2.5", "HISS": "over 2.5", "r²SCAN": "over 2.5"}, "Marcus's_barrier_eV": {"HSE06": "over 2.5", "DD-r²SCAN": "over 2.5", "HISS": "over 2.5", "r²SCAN": "over 2.5"}, "emitted_light_eV": {"HSE06": 6.04, "DD-r²SCAN": 6.86, "HISS": 6.63, "r²SCAN": 6.04}, "its_width_at_0_K_eV": {"HSE06": 0.85, "DD-r²SCAN": 0.87, "HISS": 0.87, "r²SCAN": 0.84}, "doubts_on_the_cross_section": "In HSE06 the capture releases over three times its relaxation energy, where one vibration gives far too little, and other routes usually take over. An attractive centre often captures much faster through its hydrogen-like states.", "direct_multiphonon_cross_section_at_300_K_cm²": {"HSE06": "under 1e-24", "DD-r²SCAN": "under 1e-24", "HISS": "under 1e-24", "r²SCAN": "under 1e-24"}, "in_HSE06": {"coupling_eV_per_u½Å": 0.017, "coupling_taken_at": "N_O(+4)", "Sommerfeld_factor_at_300_K": 40.0}}, "hole_capture": {"reaction": "N_O(+3) + h⁺ → N_O(+4)", "centre": "repulsive", "energy_released_eV": {"HSE06": 0.21, "DD-r²SCAN": 1.28, "HISS": 0.8, "r²SCAN": -0.6}, "barrier_on_the_curves_eV": {"DD-r²SCAN": 0.06}, "Marcus's_barrier_eV": {"HSE06": 0.34, "DD-r²SCAN": 0.06, "HISS": 0.17, "r²SCAN": 0.74}, "absorbed_light_that_frees_the_carrier_eV": {"HSE06": 2.07, "DD-r²SCAN": 3.29, "HISS": 2.81, "r²SCAN": 1.11}, "doubts_on_the_cross_section": "A point charge overstates the repulsion of so heavy or weakly screened a carrier.", "direct_multiphonon_cross_section_at_300_K_cm²": {"HSE06": "under 1e-24", "DD-r²SCAN": 2.3e-23, "HISS": "under 1e-24", "r²SCAN": "under 1e-24"}, "in_HSE06": {"coupling_eV_per_u½Å": 0.018, "coupling_taken_at": "N_O(+4)", "Sommerfeld_factor_at_300_K": 5e-08}}, "agreement_between_methods": {"the_level_lies": {"in the gap's lower half": "HSE06, DD-r²SCAN and HISS", "outside the gap": "r²SCAN"}, "the_lower_barrier_on_the_curves_is": {"the hole's": "HSE06, DD-r²SCAN, HISS and r²SCAN"}, "the_electron's_capture_is": {"inverted": "HSE06, DD-r²SCAN, HISS and r²SCAN"}, "the_hole's_capture_is": {"not inverted": "HSE06, DD-r²SCAN, HISS and r²SCAN"}, "range_of_λ_among_the_hybrids_as_percent_of_its_mean": 10}, "atoms_in_HSE06": {"orbital_that_takes_the_carrier": "By Löwdin's projections at x = 0.5 and one k-point, which can make like atoms differ, it has 52% on N1 (mostly p), 12% on O1 (mostly p), 10% on O2 (mostly p) and 6% on O4 (mostly p), and 1% on the half of the atoms that is furthest from the defect.", "bonds_and_near_distances_that_change_most_Å_from_+4_to_+3": ["Al1–N1 2.328 → 2.092", "Al3–N1 2.255 → 2.090", "O2–Al3 2.177 → 2.015", "Al6–O1 2.301 → 2.182", "Al2–N1 2.393 → 2.276", "O2–N1 1.358 → 1.473"], "columns": "atom | place at x = 0, in Å from the defect's middle | move to x = 1, in Å | moments at x = 0 and 1, in μB | Bader charges likewise", "nearest_atoms": ["N1 | 0.07 0.40 -0.54 | -0.01 -0.10 0.20 | 0.53 0.00 | 0.07 -0.45", "O1 | 1.07 -0.10 -1.30 | 0.05 -0.05 0.07 | 0.14 0.00 | -0.98 -1.10", "O2 | -0.74 1.03 -1.41 | -0.02 -0.04 0.08 | 0.13 0.00 | -0.99 -1.12", "Al1 | 0.73 1.31 1.50 | -0.03 -0.02 -0.12 | 0.01 0.00 | 2.58 2.58", "Al2 | 0.59 -1.93 -0.81 | -0.04 0.05 -0.03 | 0.02 0.00 | 2.58 2.58", "Al3 | -2.04 -0.36 -0.35 | 0.11 0.01 -0.02 | 0.02 0.00 | 2.57 2.57", "Al4 | 0.72 -1.76 2.02 | 0.01 0.00 -0.02 | 0.00 0.00 | 2.57 2.57", "O3 | 1.96 -1.59 0.52 | 0.03 -0.03 0.03 | 0.00 0.00 | -1.72 -1.71", "Al5 | 0.73 1.24 -2.71 | -0.03 -0.04 0.11 | 0.01 0.00 | 2.58 2.59", "O4 | -0.27 2.55 0.59 | -0.02 0.06 0.01 | 0.04 0.00 | -1.70 -1.72", "Al6 | 3.08 -0.26 -0.20 | -0.04 0.00 -0.01 | 0.01 0.00 | 2.59 2.59"]}, "curves_in_HSE06": {"columns": "x | Q in u½Å | the cell's energy in eV above its own minimum, of N_O(+4) | of N_O(+3). Brackets mark a point that the curve leaves out, as one charge's electrons are changing their state there or before it, and a dash one that wasn't obtained.", "points": ["-1.31 | -2.42 | 2.606 | 7.628", "-0.97 | -1.80 | 1.406 | 5.587", "-0.64 | -1.19 | 0.607 | 3.909", "-0.32 | -0.59 | 0.148 | 2.541", "0.00 | 0.00 | 0.000 | 1.467", "0.25 | 0.46 | 0.086 | 0.829", "0.50 | 0.93 | 0.336 | 0.370", "0.75 | 1.39 | 0.726 | 0.093", "1.00 | 1.86 | (1.169) | 0.000", "1.31 | 2.42 | (1.427) | 0.142", "1.63 | 3.03 | – | 0.602", "1.96 | 3.64 | – | 1.401", "2.31 | 4.28 | – | 2.597"]}, "host_crystal": {"primitive_cell_Å": ["-4.7596 0.0000 0.0000", "2.3798 -4.1219 0.0000", "-2.3798 1.3740 4.3321"], "supercell_matrix": [[-2, -3, -1], [0, 2, -1], [3, 0, -1]], "nearest_image_Å": 12.7, "means_over_directions_in_r²SCAN": {"optical_permittivity": 3.1, "static_permittivity": 10.1, "mean_longitudinal_optical_phonon_meV": 108}, "masses_of_one_band_and_valley_in_HSE06": {"electron": {"density_of_states": 0.38, "harmonic_mean": 0.38}, "hole": {"density_of_states": 2.1, "harmonic_mean": 0.9}}}, "notes_on_the_results": {"notes_with_values_in_HSE06_unless_they_name_another_method": ["In N_O(+4), N has left its site.", "The search for starts, in HSE06 or r²SCAN, met a state a little under its own lowest N_O(+4), at this charge or another, in which the host had rearranged further or another defect had formed. That state wasn't taken as a start.", "In N_O(+3), N has left its site.", "In HSE06, DD-r²SCAN, HISS and r²SCAN the charge correction of N_O(+4) is large or fits poorly, so the level is less sure.", "In r²SCAN the level lies outside the gap, so one of the two charges would give up its carrier to a band."]}, "run_times": ["HSE06 relaxation and search for lower electronic states in our DFT code, 3 runs (190 atoms): 19 to 25 s each on one H100.", "HSE06 in our DFT code: both charges' relaxations, the points of both curves, and the searches for lower electronic states (190 atoms): 139 s on one H100.", "HSE06 relaxation of the perfect supercell, and band edges in the primitive cell, in our DFT code (190 atoms): 22 s on one H200.", "HSE06 electron–phonon couplings with the band edges in our DFT code (190 atoms): 105 s on one H100.", "DD-r²SCAN in our DFT code: both charges' relaxations, the points of both curves, and the searches for lower electronic states (190 atoms): 176 s on one H100.", "DD-r²SCAN relaxation of the perfect supercell, and band edges in the primitive cell, in our DFT code (190 atoms): 14 s on one H200.", "HISS in our DFT code: both charges' relaxations, the points of both curves, and the searches for lower electronic states (190 atoms): 171 s on one H100.", "HISS relaxation of the perfect supercell, and band edges in the primitive cell, in our DFT code (190 atoms): 28 s on one H200.", "r²SCAN in our DFT code: both charges' relaxations, the points of both curves, and the searches for lower electronic states (190 atoms): 581 s on 32 vCPUs (AMD EPYC 9755).", "r²SCAN relaxation of the perfect supercell, and band edges in the primitive cell, in our DFT code (190 atoms): 12 s on 32 vCPUs (AMD EPYC)."]}